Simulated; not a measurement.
{"formula": "Rb3Sb2Br9", "space_group": "P-3m1", "property": "the band gap in LAK, TASK, mTASK or HLE17, semilocal stand-ins for a hybrid", "method": {"name": "a meta-GGA made for gaps, starting from the crystal as relaxed in r²SCAN+rVV10", "program": "VASP 6.6.1", "settings": {"functional": "HLE17"}, "run_in": "HLE17", "in_general": "Each meta-GGA is self-consistent on the ground state's structure and magnetic order, without spin–orbit coupling. Against measured gaps, our mean signed errors for s–p semiconductors and for insulators over 4.5 eV were: TASK +0.1 and −0.5 eV, mTASK +0.4 and +0.5, LAK −0.2 and −2.4, HLE17 −0.3 and −1.7, and r²SCAN −0.6 and −2.5. All were low for oxides with empty d shells, and TASK averaged −0.7 in oxides and fluorides. VASP gives the levels, and our own scripts find the band edges. Any check in GPAW calls Libxc through a wrapper of our own for LAK and HLE17, and makes some of its PAW files afresh.", "caveats": ["HLE17's authors scaled its exchange and correlation empirically, partly to match semiconductors' measured band gaps, and this crystal may have been among those used."]}, "structure": {"cell": {"a": 7.736, "c": 9.597}, "sites": [["Rb", "1a", 0, 0, 0], ["Rb", "2d", "1/3", "2/3", 0.3329], ["Sb", "2d", "1/3", "2/3", 0.8072], ["Br", "3e", 0.5, 0, 0], ["Br", "6i", 0.1658, 0.8342, 0.6582]], "relaxed_in": "r²SCAN+rVV10", "starting_structure": "a calculated one from the Materials Project"}, "values": {"band_gap_in_HLE17_in_eV": 2.33, "excess_of_the_least_direct_gap_over_the_band_gap_in_HLE17_in_eV": 0}, "notes_on_the_results": {"notes": ["Band gap in HLE17, by VASP, on the structure that r²SCAN+rVV10 gave: 2.33 eV, direct, at Γ.", "Band gap in r²SCAN+rVV10 itself, by our DFT code in the ground state: 1.97 eV, direct, at Γ."]}, "run_times": {"this_calculation": ["VASP, HLE17 ground state and band-edge search (14 atoms, 18 k-points): 5.8 min on 16 vCPUs (AMD EPYC)."]}}